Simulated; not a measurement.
{"formula": "C12H15ClN2O2S", "space_group": "P-1", "property": "orbital make-up of the electronic states", "method": {"name": "r²SCAN+rVV10, with Löwdin's projections of the states", "program": "our DFT code", "known_error": "In our tests on 61 crystals, our DFT code and VASP agreed within 0.05 eV on a centre and 1 point on a share nine times in ten, but another choice of orbitals often changes a share by 10 to 60% of itself, and typically moves a centre by 0.1 eV, or by 0.3 for an early metal's d and 0.7 for a metal's p."}, "notes": ["Our DFT code projects the states on free atoms' orbitals, made orthogonal by Löwdin's method, and our own script averages over energy, so counts and shares are approximate.", "A shell's centre is the mean energy of the middle 80% of its filled states, over all its element's atoms, and its marks are the means around their 10% and 90% points. Its count includes its share of the bonds, so a formally empty shell has one too.", "Energies are from the valence-band top, and states are counted down to −12 eV. A shell may have gaps between its marks, so its centre is a mean and needn't be a level. Weight in a distant band can pull a mark far out, and the centre too.", "The shares of the highest filled and the lowest empty state are means over any states that are degenerate with them. Those within 0.3 eV can differ, since a flatter band nearby can outweigh that state.", "The rest of the states lies in shells that aren't named, such as most elements' outer s, or in no orbital, as between the atoms.", "The remaining notes are on the crystal's structure and ground state.", "In a crystal of molecules, the gap in r²SCAN+rVV10 was typically 35 to 45% narrower than by G₀W₀ in our tests."], "caution": "Some of these results are doubtful; see the notes after them.", "structure": {"cell": {"a": 7.117, "b": 8.579, "c": 11.458, "alpha": 70.01, "beta": 78.21, "gamma": 71.57}, "sites": [["C", "2i", 0.0453, 0.262, 0.2478], ["C", "2i", 0.1339, 0.2387, 0.4551], ["C", "2i", 0.138, 0.158, 0.3673], ["C", "2i", 0.212, 0.14, 0.5668], ["C", "2i", 0.2203, -0.0188, 0.3928], ["C", "2i", 0.2409, 0.7195, 0.0641], ["C", "2i", 0.2387, 0.896, 0.973], ["C", "2i", 0.2929, 0.9633, 0.5944], ["C", "2i", 0.2958, 0.8847, 0.506], ["C", "2i", 0.3771, 0.5668, 0.3413], ["C", "2i", 0.4185, 0.2906, 0.967], ["C", "2i", 0.4638, 0.5064, 0.2265], ["H", "2i", 0.066, 0.3758, 0.4355], ["H", "2i", 0.1238, 0.7258, 0.1418], ["H", "2i", 0.1414, 0.931, 0.9009], ["H", "2i", 0.1353, 0.291, 0.0284], ["H", "2i", 0.1618, 0.4482, 0.8796], ["H", "2i", 0.2009, 0.9941, 0.0207], ["H", "2i", 0.222, 0.6332, 0.0181], ["H", "2i", 0.2199, 0.9215, 0.3236], ["H", "2i", 0.2195, 0.6355, 0.337], ["H", "2i", 0.3519, 0.8893, 0.6828], ["H", "2i", 0.3546, 0.7464, 0.527], ["H", "2i", 0.3895, 0.4154, 0.2213], ["H", "2i", 0.3773, 0.5579, 0.7708], ["H", "2i", 0.3877, 0.4568, 0.4255], ["H", "2i", 0.4577, 0.6511, 0.3491], ["O", "2i", 0.0261, 0.5786, 0.7686], ["O", "2i", 0.0455, 0.1837, 0.1723], ["N", "2i", 0.228, 0.3457, 0.9537], ["N", "2i", 0.4363, 0.6506, 0.1116], ["S", "2i", 0.4944, 0.8762, 0.9003], ["Cl", "2i", 0.2041, 0.2424, 0.6765]], "relaxed_in": "r²SCAN+rVV10", "starting_structure": "a measured one from the Crystallography Open Database"}, "values": {"filled_shells": {"C 2p": {"electrons_per_atom": 2.7, "centre_eV": -4.77, "lower_mark_eV": -8.9, "upper_mark_eV": -1.2}, "H 1s": {"electrons_per_atom": 0.7, "centre_eV": -5.5, "lower_mark_eV": -10.0, "upper_mark_eV": -2.7}, "O 2p": {"electrons_per_atom": 4.7, "centre_eV": -2.26, "lower_mark_eV": -6.2, "upper_mark_eV": -0.1}, "N 2p": {"electrons_per_atom": 3.7, "centre_eV": -5.25, "lower_mark_eV": -10.1, "upper_mark_eV": -0.6}, "S 3p": {"electrons_per_atom": 3.9, "centre_eV": -2.63, "lower_mark_eV": -6.7, "upper_mark_eV": -0.3}, "Cl 3p": {"electrons_per_atom": 5.1, "centre_eV": -2.93, "lower_mark_eV": -6.0, "upper_mark_eV": -1.2}}, "shares_within_0.3_eV_of_the_valence_band_top_percent": {"O 2p": 42, "C 2p": 32, "S 3p": 10, "N 2p": 7, "Cl 3p": 5, "H 1s": 2, "the rest": 2}, "shares_within_0.3_eV_of_the_conduction_band_bottom_percent": {"C 2p": 78, "O 2p": 14, "H 1s": 1, "the rest": 5}, "shares_of_the_highest_filled_state_percent": {"O 2p": 47, "C 2p": 27, "S 3p": 15, "Cl 3p": 5, "N 2p": 3, "H 1s": 1, "the rest": 1}, "shares_of_the_lowest_empty_state_percent": {"C 2p": 77, "O 2p": 15, "H 1s": 1, "the rest": 5}}, "ground_state": {"method": "r²SCAN+rVV10", "program": "our DFT code", "energy_above_hull_meV_per_atom": 194, "magnetic_order": "none"}, "notes_on_the_results": {"notes": ["What a shell has below the lowest energy that is counted, as in the 2s bands of N, O and F, is left out, so its count can be short. That limit may run through a band here, so the marks and centres of H 1s and N 2p may depend on it.", "The remaining notes are on the crystal's structure and ground state.", "Its volume ends 8% smaller than in the measured structure from which it began. The calculation leaves out thermal and zero-point expansion."]}, "run_times": {"this_property": ["Our DFT code, r²SCAN+rVV10 single point with density of states (66 atoms, 48 k-points, 378-point k-mesh for the density of states): 2.1 min on 16 vCPUs (AMD EPYC)."]}}